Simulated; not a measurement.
{"formula": "PaCu4Si3", "space_group": "P4/mmm", "property": "plasma frequency and Fermi velocity", "method": {"name": "r²SCAN", "program": "The DFT code and BoltzTraP2 26.3.1", "known_error": "In our tests on 28 metals, its plasma frequencies missed the measured ones by 13% in the median and were mostly too high, most of all in the magnets Fe and FeSn, at 1.7 and 2.6 times the measured."}, "notes": ["BoltzTraP2 interpolated the bands from 405 irreducible k-points. The sums over the Fermi surface are at 300 K, without spin–orbit coupling. The plasma frequency is Drude's, unscreened. All electrons are taken to have one mean free path λ, which isn't calculated. Correlations that make electrons heavier are left out.", "In reality an actinide's 5f bands are much changed by spin–orbit coupling and by correlation, which are left out, so these figures are only a rough guide wherever those bands reach the Fermi level.", "The remaining notes are on the crystal's structure and ground state.", "Few compounds of Pa have been made, so a missing competing phase is likelier than usual.", "DFT can miss strong correlation in the 5f bands of protactinium, so the real states at the Fermi level may be quite different."], "structure": {"cell": {"a": 3.981, "c": 7.49}, "sites": [["Pa", "1a", 0, 0, 0], ["Cu", "4i", 0, 0.5, 0.3261], ["Si", "1b", 0, 0, 0.5], ["Si", "2h", 0.5, 0.5, 0.1532]], "relaxed_in": "r²SCAN", "starting_structure": "a calculated one from the Alexandria database"}, "values": {"plasma_frequency_eV": 3.84, "rms_fermi_velocity_1e5_m_per_s": 4.17, "resistivity_times_mean_free_path_1e-16_ohm_m2": 15.2, "lowest_plasma_frequency_eV": 2.99, "highest_plasma_frequency_eV": 4.19, "resistivity_times_mean_free_path_along_best_axis_1e-16_ohm_m2": 13.1, "resistivity_times_mean_free_path_along_worst_axis_1e-16_ohm_m2": 22.2}, "ground_state": {"method": "r²SCAN", "program": "dft", "energy_above_hull_meV_per_atom": 0, "magnetic_order": "none"}, "notes_on_the_results": {"notes": ["The plasma frequency is 4.19 eV in the ab plane and 2.99 along c, with a root mean square of 3.84. On their own k-mesh, these sums have 0.48 states per eV and atom at the Fermi level.", "The resistivity times λ is 13.1 × 10⁻¹⁶ Ω m² in the ab plane and 22.2 along c, with a harmonic mean of 15.2."]}, "run_times": {"this_property": ["r²SCAN single point with band energies, 2 runs (8 atoms, 384 k-points): 24 s (bands at 72 k-points) and 27 s (bands at 175 k-points) on 4 vCPUs (Intel Xeon).", "r²SCAN single point with band energies, 3 runs (8 atoms, 384 k-points): from 9 s to 10 s (both of those: bands at 320 k-points) on 16 vCPUs (Intel Xeon), summing to 29 s.", "BoltzTraP2, band interpolation and Boltzmann transport, 3 runs (8 atoms, 6 bands): from 4 s (72 irreducible k-points) to 5 s (405 irreducible k-points) on 4 vCPUs (Intel Xeon), summing to 14 s.", "Together these used 12 vCPU-minutes."]}}